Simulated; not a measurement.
{"formula": "Li5AgSe3", "space_group": "C2/c", "property": "relaxed structure and formation energy", "method": {"name": "r²SCAN", "program": "dft", "known_error": "On compounds other than oxides and halides in our tests, it missed measured formation enthalpies by 0.06 eV per atom and volumes by 1.6% on average. Its competing phases and elements may have used any of our builds. Put on one zero, their energies agreed within 0.13 meV per atom in nine of ten, but about one magnetic run in fifty ended in another state."}, "notes": ["A learned potential took the relaxation's first steps, and DFT finished it. No distortion of lower symmetry was looked for, except any that an order of spins or orbitals brings, so the crystal may be unstable against one.", "The hull is built from a list of measured and predicted phases of these elements, in the same method. Most of those were relaxed by a learned potential and then loosely by DFT, which in a few left the potential's cell as it was.", "In our tests the cohesive energies of 22 transition metals missed by 0.4 eV per atom on average, and a compound carries its elements' errors in proportion.", "A label such as Li1 counts that element's sites, in the structure's order.", "The formation energy is relative to bcc Li, fcc Ag and trigonal Se.", "Our list of phases has no other structure of this formula, so none was compared.", "r²SCAN puts Cu's and Ag's filled d levels too high, so such a compound's gap is typically 0.6 to 1.1 eV too narrow, and can close."], "values": {"formation_energy_eV_per_atom": -1.205, "energy_above_hull_meV_per_atom": 9, "cohesive_energy_eV_per_atom": 3.24, "band_gap_eV": 2.34, "gap_is_direct": true, "least_direct_gap_eV": 2.34, "density_g_per_cm3": 3.76, "volume_Å3_per_atom": 18.63, "magnetic_order": "none", "dimensions_of_bonding": 3, "is_polar": false, "nearest_neighbours_Å": {"Li–Se": 2.58, "Ag–Se": 2.67}, "neighbours": {"Li1": "4 Se (2 at 2.59 and 2 at 2.68 Å), 2 Ag at 2.95 and 3.13 Å and 4 Li (2 at 3.03 and 2 at 3.05 Å) [LiSe₄ tetrahedron]", "Li2": "4 Se (1 at 2.58, 1 at 2.59 and 2 at 2.62 Å) and 1 Ag at 2.97 Å [LiSe₄ tetrahedron, angles 105 to 114°]", "Li3": "4 Se (1 at 2.61, 2 at 2.62 and 1 at 2.66 Å), 1 Ag at 3.00 Å and 5 Li at 3.00 to 3.07 Å [LiSe₄ tetrahedron, angles 107 to 113°]", "Ag": "4 Se (2 at 2.67 and 2 at 2.71 Å) and 6 Li at 2.95 to 3.13 Å [AgSe₄ tetrahedron, angles 104 to 114°]", "Se1": "6 Li (2 at 2.59, 2 at 2.61 and 2 at 2.62 Å) and 2 Ag at 2.71 Å [SeLi₆Ag₂ cube]", "Se2": "7 Li at 2.58 to 2.68 Å and 1 Ag at 2.67 Å [SeLi₇Ag cube]"}, "lowest_mixture_of_other_formulas": [{"formula": "Li2Se", "space_group": "Fm-3m", "share_of_atoms": 0.833, "formation_energy_eV_per_atom": -1.429, "structure_is_from": "the Materials Project"}, {"formula": "Ag2Se", "space_group": "P2_12_12_1", "share_of_atoms": 0.167, "formation_energy_eV_per_atom": -0.132, "structure_is_from": "the Materials Project"}], "energy_above_that_mixture_meV_per_atom": 9}, "structure": {"cell": {"a": 13.598, "b": 6.074, "c": 8.556, "beta": 108.38}, "sites": [["Li", "4e", 0, 0.2413, 0.25], ["Li", "8f", 0.1631, 0.2569, 0.5868], ["Li", "8f", 0.1655, 0.2464, 0.078], ["Ag", "4e", 0, 0.7263, 0.25], ["Se", "4a", 0, 0, 0], ["Se", "8f", 0.173, 0.4858, 0.3366]], "relaxed_in": "r²SCAN", "before_relaxation": {"source": "a calculated one from the Alexandria database", "space_group": "C2/c", "cell": {"a": 13.676, "b": 6.11, "c": 8.599, "beta": 108.4}, "sites": [["Li", "4e", 0, 0.2415, 0.25], ["Li", "8f", 0.1626, 0.2573, 0.5874], ["Li", "8f", 0.1653, 0.2467, 0.0775], ["Ag", "4e", 0, 0.7249, 0.25], ["Se", "4a", 0, 0, 0], ["Se", "8f", 0.1734, 0.4849, 0.337]]}}, "notes_on_the_results": {"notes": ["Through its 4 Se, Li1 shares edges with 4 Li and 2 Ag, and corners with 14 Li (Li–Se–Li 107 to 180°) and 2 Ag. Through their 4 Se, Li2 and Li3 each share edges with 5 Li and 1 Ag, and corners with 13 Li (Li–Se–Li 105 to 180°) and 3 Ag. Through its 4 Se, Ag shares edges with 6 Li, and corners with 14 Li and 2 Ag (Ag–Se–Ag 180°).", "The relaxed crystal is itself among the listed phases, one from Alexandria.", "No moments survive from a start with parallel spins.", "The band gap is direct, at Γ."]}, "run_times": {"relaxation_and_ground_state": ["The learned potential PET-MAD, first guess at the structure, which DFT may not use (18 atoms): 9 s on 4 vCPUs (AMD EPYC).", "r²SCAN single point (18 atoms, 30 k-points, spin-polarised): 21 s on 4 vCPUs (Intel Xeon).", "r²SCAN single point (18 atoms, 135 k-points): 18 s on 16 vCPUs (Intel Xeon).", "r²SCAN relaxation (18 atoms, 30 k-points, 5 steps): 9 s on 16 vCPUs (Intel Xeon).", "r²SCAN single point with band energies (18 atoms, 30 k-points, bands at 86 k-points): 13 s on 16 vCPUs (Intel Xeon).", "r²SCAN single point with band energies (18 atoms, 30 k-points, bands at 21 k-points): 22 s on 4 vCPUs (Intel Xeon).", "Together these used 14 vCPU-minutes."]}}